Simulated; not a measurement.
{"formula": "Sc2Al", "space_group": "P6_3/mmc", "property": "relaxed structure and ground state", "method": {"name": "r²SCANh", "program": "dft", "in_general": "The crystal is relaxed with density functional theory in a plane-wave PAW code, using r²SCANh, a hybrid of r²SCAN with a tenth of exact exchange, with spin. DFT starts from a learned potential's guess (PET-MAD or PET-OMat) where that lies near the starting structure, and from the starting structure too where the guess goes far. A few collinear magnetic orders are tried wherever a moment survives, and the relaxation keeps the starting symmetry unless such an order lowers it. All this is at 0 K, for perfectly ordered crystals, without zero-point energy, spin–orbit coupling, a Hubbard U or long-range dispersion forces. Here r²SCAN relaxes each crystal first and searches its magnetic orders. r²SCANh then relaxes it again on a coarser k-mesh, and its energy is corrected to the usual mesh by the change that r²SCAN shows between the two. That leaves an error of about 2 meV per atom in an insulator, and up to 20 in a metal. Where both functionals give a crystal no moments and a gap of over 0.15 eV, and r²SCAN shows that the coarser mesh displaces its structure, that is corrected in the same way.", "caveats": ["In a magnetic alloy or element, r²SCANh has several states of the d orbitals, and one of lower symmetry may lie below this one. In our tests in HSE06 one did in four of eight such metals, by 0.04 to 0.21 eV per atom."]}, "notes": ["In a magnetic alloy or element, r²SCANh has several states of the d orbitals, and one of lower symmetry may lie below this one. In our tests in HSE06 one did in four of eight such metals, by 0.04 to 0.21 eV per atom.", "r²SCANh began from r²SCAN's result, and ran on a coarser k-mesh. Its energy is corrected to the usual mesh by the change that r²SCAN shows between the two, which in a metal leaves it uncertain by 5 to 20 meV per atom."], "values": {"volume_Å3_per_atom": 21.29, "density_g_per_cm3": 3.04, "formation_energy_eV_per_atom": -0.378, "band_gap_eV": 0.0, "magnetic_order": "ferromagnetic", "net_spin_moment_μB_per_formula_unit": 0.77, "largest_atomic_spin_moment_μB": 0.33}, "structure": {"cell": {"a": 4.893, "c": 6.16}, "sites": [["Sc", "2a", 0, 0, 0], ["Sc", "2c", "1/3", "2/3", 0.25], ["Al", "2d", "1/3", "2/3", 0.75]], "relaxed_in": "r²SCANh", "starting_structure": "a calculated one from the Materials Project", "before_relaxation": {"space_group": "P6_3/mmc", "cell": {"a": 4.893, "c": 6.161}, "sites": [["Sc", "2a", 0, 0, 0], ["Sc", "2c", "1/3", "2/3", 0.25], ["Al", "2d", "1/3", "2/3", 0.75]]}}, "notes_on_the_results": {"notes": ["Relaxed Sc₂Al: space group P6_3/mmc, 6 atoms in the primitive cell, 21.29 Å³ per atom, 3.04 g/cm³", "Neighbours: Sc1 has 8 Sc (2 at 3.08 and 6 at 3.22 Å) and 6 Al at 3.22 Å. Sc2 has 5 Al (3 at 2.82 and 2 at 3.08 Å) and 6 Sc at 3.22 Å. Al has 11 Sc (3 at 2.82, 2 at 3.08 and 6 at 3.22 Å).", "Formation energy: −0.378 eV per atom, from hcp Sc (space group P6_3/mmc, ferromagnetic in the lowest state that our search found in r²SCANh, unlike the real metal; the moments lower it by about 75 meV per atom) and fcc Al (space group Fm-3m).", "Magnetism: ferromagnetic, with a net moment of 0.77 μB per formula unit (μ₀M = 0.141 T). The moments within atomic spheres, whose radii are about 0.4 of each atom's shortest bond and so grow with it, are Sc1 0.33, Sc2 0.17, Al −0.05 μB. This order is the lowest that a search in r²SCAN found from eight collinear starts. In r²SCAN itself, the state without moments lies 7.7 meV per Sc above parallel spins.", "r²SCAN had relaxed the crystal to 21.29 Å³ per atom.", "Band gap (r²SCANh): none, so it is a metal."]}, "run_times": {"this_calculation": ["r²SCAN single point, 10 runs: from 5 s (6 atoms, 100 k-points, spin-polarised) to 41 s (12 atoms, 192 k-points, spin-polarised, light settings) on 4 vCPUs, summing to 2.3 min.", "r²SCAN single point, 2 runs (12 atoms, 192 k-points, spin-polarised, light settings): 7 to 11 s each on 16 vCPUs (AMD EPYC).", "r²SCAN relaxation (6 atoms, 384 k-points, spin-polarised, 4 steps): 9 s on 16 vCPUs (AMD EPYC).", "r²SCAN single point, 2 runs (6 atoms, 294 k-points, spin-polarised, light settings): 23 to 45 s each on 4 vCPUs (Intel Xeon).", "r²SCANh single point, 2 runs (6 atoms, 100 k-points): 23 s and 40 s (spin-polarised) on 16 vCPUs.", "r²SCANh relaxation (6 atoms, 100 k-points, spin-polarised, 4 steps): 66 s on 16 vCPUs (AMD EPYC).", "Together these used 55 vCPU-minutes."]}}